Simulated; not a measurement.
{"formula": "KCaPuCl6", "space_group": "P-31c", "property": "magnetic ordering temperature, exchange couplings and magnons", "method": {"name": "r²SCAN+U (U = 1 eV on Pu) fit to collinear orders' energies, with a classical Monte Carlo", "program": "The DFT code and UppASD 6.0.2", "known_error": "Our tests had too few crystals with such spins to give its error."}, "notes": ["These values belong to the calculated collinear order, which may well not be the real one, and another order would have others.", "The couplings are from the energies of collinear orders, with the relaxed crystal held. 9 runs were made, in cells of up to 36 atoms. The k-meshes have 8 to 32 points. The order's distortion, which is averaged out of the structure, is left out of these runs too. It lowers the calculated order, so the model can understate that order's stability and its ordering temperature.", "The remaining notes are on the crystal's structure and ground state.", "With spin–orbit coupling a gap in r²SCAN+U is usually too narrow, so it needn't be nearer the real one than the gap without.", "r²SCAN+U can choose the wrong magnetic order, or give one to a crystal that really has none."], "caution": "Some of these results are doubtful; see the notes after them.", "structure": {"cell": {"a": 7.181, "c": 13.139}, "sites": [["K", "2b", 0, 0, 0], ["Ca", "2c", "1/3", "2/3", 0.25], ["Pu", "2d", "2/3", "1/3", 0.25], ["Cl", "12i", 0, 0.3643, 0.6356]], "relaxed_in": "r²SCAN+U (U = 1 eV on Pu)", "starting_structure": "a calculated one from the Alexandria database"}, "values": {"curie_temperature_K": null}, "ground_state": {"method": "r²SCAN+U", "program": "dft", "energy_above_hull_meV_per_atom": 21, "magnetic_order": "ferromagnetic", "kind_of_order_is_decided_in_this_method": false}, "notes_on_the_results": {"notes": ["The fit is too poor for any of the figures below to be given as a value. Such a misfit comes from couplings of more than two spins, from orbitals that are filled differently in different orders, or from longer couplings than could be fitted.", "They are fitted to E = −Σ J e·e over pairs of unit vectors, so a positive J favours parallel spins. There are 2 couplings, out to 7.8 Å, which take in those of longer bonds. Of the couplings, 1 is too small to tell from none, and taken as none. The fit misses the energies by 0.00 meV per spin, where those energies span 0.00 meV per spin. The spins are Pu 5.0 μB, by the orders' net moments. Spin–orbit coupling is left out, and the functional describes the f moments of Pu badly, so what follows may be far from the truth.", "No coupling reaches 0.01 meV, so its spins are as good as free, and there are no values.", "The remaining notes are on the crystal's structure and ground state.", "The ground state's moments on plutonium are the spins alone, without the orbital moments that spin–orbit coupling brings. The real moments on plutonium, and their order, may be quite different, or they may vanish.", "The magnetic order is undecided, since the lowest states are too close to rank with confidence. The spins lie 7.2 Å or more apart and hardly couple, so they would be paramagnetic at all but the lowest temperatures.", "An order of the f orbitals strains the crystal by up to 0.3% and shifts atoms by up to 0.02 Å, which is averaged out in the structure that is given."]}, "run_times": {"this_property": ["r²SCAN+U single point, 2 runs (18 atoms, 32 k-points, spin-polarised): 3.6 to 4.9 min each on 4 vCPUs (Intel Xeon).", "r²SCAN+U single point, 7 runs (36 atoms, spin-polarised): from 40 s (8 k-points) to 3.3 min (16 k-points) on 16 vCPUs, summing to 12 min.", "Together these used 3.8 vCPU-hours."]}}